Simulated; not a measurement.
{"material": "amorphous Co₅₀Ta₅₀", "nominal_atomic_percent": {"Co": 50.0, "Ta": 50.0}, "how_its_cells_were_made": "The learned potential PET-OMat-S 1.0 cooled 4 melts of about 100 atoms (starting temperature 2200 to 2400 K) at 17 to 19 K/ps, with its pressure corrected to DFT's, to 45% of their starting temperature, and then to 300 K in a few ps. VASP, in r²SCAN at one k-point, with collinear spin from a ferromagnetic start, then relaxed each glass's atoms and volume at 0 K. So fast a quench leaves more disorder than a real glass has, and the composition may really crystallise or unmix.", "cell": "Number 1 of 4. One cell's values scatter about the glass's.", "atoms_in_the_cell": {"Co": 50, "Ta": 50}, "structure": {"method": "A learned potential's quench, relaxed in r²SCAN by VASP.", "cubic_cell_side_angstrom": 11.257, "positions_angstrom": {"Co": [[0.94, 2.07, 1.98], [1.0, 0.15, 3.75], [8.0, 6.97, 4.85], [10.63, 6.65, 5.3], [3.31, 9.16, 6.06], [11.02, 10.07, 7.38], [4.99, 9.29, 7.68], [9.9, 5.87, 1.55], [7.19, 9.88, 7.31], [3.58, 4.99, 0.41], [4.76, 11.21, 5.62], [7.02, 1.61, 9.78], [7.89, 4.03, 2.24], [7.56, 9.13, 3.3], [7.8, 2.17, 0.8], [1.46, 5.0, 5.07], [5.34, 10.69, 9.9], [4.37, 5.63, 9.48], [10.91, 7.58, 7.37], [5.55, 10.79, 3.0], [7.47, 3.09, 7.92], [6.85, 7.48, 6.99], [9.93, 9.62, 1.22], [3.79, 9.91, 0.99], [10.64, 3.69, 5.4], [8.47, 3.78, 9.85], [4.63, 5.68, 2.65], [5.01, 8.16, 2.81], [10.16, 0.78, 1.12], [5.58, 6.55, 4.86], [2.68, 4.42, 2.84], [7.82, 5.25, 0.27], [0.14, 4.05, 2.94], [2.86, 4.8, 7.44], [5.83, 2.43, 5.75], [3.56, 11.07, 8.01], [10.0, 10.51, 3.52], [0.91, 1.68, 10.95], [6.87, 1.93, 3.15], [3.06, 0.63, 2.15], [0.14, 3.67, 9.7], [1.93, 7.04, 6.45], [6.5, 8.45, 9.41], [5.37, 3.56, 1.84], [1.86, 9.03, 10.78], [4.49, 1.8, 9.56], [0.96, 8.85, 2.81], [6.62, 5.02, 6.4], [1.17, 2.82, 6.93], [11.23, 7.96, 9.5]], "Ta": [[10.73, 10.22, 10.14], [5.62, 6.45, 0.26], [3.51, 2.06, 6.84], [8.49, 7.79, 0.11], [7.48, 0.18, 4.89], [2.1, 0.03, 5.91], [7.84, 10.57, 10.32], [10.5, 0.69, 5.62], [3.86, 4.46, 5.19], [2.01, 6.45, 9.62], [6.13, 9.18, 0.86], [9.64, 1.61, 10.2], [1.03, 10.73, 1.33], [7.05, 5.98, 9.06], [9.33, 5.08, 3.86], [0.82, 6.39, 3.17], [0.12, 7.61, 0.64], [2.61, 3.41, 9.48], [5.51, 0.89, 0.76], [1.17, 4.87, 0.62], [5.84, 8.94, 5.12], [3.2, 2.64, 0.93], [4.35, 6.89, 7.29], [8.3, 2.77, 5.62], [3.25, 7.16, 4.41], [6.05, 0.78, 7.68], [7.15, 6.67, 2.55], [8.85, 8.36, 8.56], [9.73, 7.98, 3.17], [4.39, 1.79, 3.79], [2.96, 7.4, 1.37], [8.92, 5.7, 6.93], [7.98, 11.19, 1.98], [9.97, 3.04, 7.8], [3.23, 9.92, 3.59], [5.79, 3.62, 10.71], [9.65, 2.02, 3.24], [0.45, 5.21, 7.39], [2.85, 0.13, 10.34], [0.69, 8.97, 5.23], [10.03, 3.54, 0.84], [9.01, 9.1, 5.8], [10.06, 5.76, 9.85], [6.39, 4.3, 4.03], [0.77, 0.97, 8.4], [8.95, 0.23, 7.85], [1.5, 2.53, 4.43], [5.17, 3.92, 7.92], [1.89, 9.12, 8.17], [4.1, 8.47, 9.96]]}}, "density": {"method": "The volume that VASP's r²SCAN gave after the learned potential's quench.", "known_error": "Against 31 measured amorphous metals it was 3% high on average, and its root-mean-square error in a change was 9%.", "g_per_cm3": 14.0}}